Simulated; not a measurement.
{"formula": "Ge2SiO6", "space_group": "C2/c", "property": "Seebeck coefficient against doping and temperature", "of": {"carriers": "electrons"}, "method": {"name": "Boltzmann equation at a constant relaxation time, on HSE06's bands with spin–orbit coupling, as our own script fitted them to its levels and r²SCAN's", "program": "The DFT code and BoltzTraP2 26.3.1"}, "notes": ["BoltzTraP2 interpolated the bands from 165 k-points that symmetry leaves distinct, and misses further points near the edges by about 2 meV.", "Each mass is that of one parabolic band with as many electrons and the same conductivity or Seebeck coefficient.", "The values without an axis are for grains of all orientations side by side. In so low a symmetry the axes are the conductivity's principal ones, which are found anew at each doping and temperature.", "While one sign of carrier conducts, the coefficient depends on how the relaxation time changes with energy, and not on its length. The second set of values has scattering in proportion to the density of states, which in doped crystals missed measurements by more, nearly always falling short, and sometimes had the wrong sign.", "The highest power factor is sought among the dopings of 10¹⁷ to 10²¹ per cm³ that give the coefficient the carriers' own sign, and leave the Fermi level within 0.5 eV of the gap.", "Doping only moves the Fermi level in the static crystal's bands, which is crude at 10²¹ per cm³. Phonon drag and polarons are left out, and whether the crystal can be so doped or so heated isn't calculated.", "The remaining notes are on the crystal's structure and ground state.", "The crystal's structure is within 0.1 Å of space group Ibam.", "The gap in r²SCAN is typically 20 to 30% too narrow, by our tests."], "caution": "Some of these results are doubtful; see the notes after them.", "structure": {"cell": {"a": 10.689, "b": 11.198, "c": 5.162, "beta": 118.77}, "sites": [["Ge", "8f", 0.2495, 0.0839, 0.378], ["Si", "4e", 0, 0.2509, 0.25], ["O", "8f", 0.0983, 0.3329, 0.537], ["O", "8f", 0.0989, 0.169, 0.1604], ["O", "8f", 0.2485, 0.0496, 0.7076]], "relaxed_in": "r²SCAN", "starting_structure": "a calculated one from the Alexandria database"}, "values": {"net_doping_per_cm3": [1e+18, 1e+19, 1e+20, 1e+21], "seebeck_coefficient_microvolt_per_K": {"300 K": [-402, -211, -68, null], "600 K": [-492, -296, -123, null], "900 K": [-545, -349, -165, null]}, "seebeck_coefficient_with_scattering_by_density_of_states_microvolt_per_K": {"300 K": [-353, -168, -44, null], "600 K": [-443, -250, -87, null], "900 K": [-495, -299, -122, null]}, "seebeck_coefficient_by_axis_microvolt_per_K": {"best conducting": {"300 K": [-402, -211, -68, null], "600 K": [-492, -296, -123, null], "900 K": [-545, -348, -164, null]}, "second": {"300 K": [-402, -211, -67, null], "600 K": [-492, -296, -122, null], "900 K": [-545, -348, -164, null]}, "third": {"300 K": [-402, -212, -68, null], "600 K": [-492, -297, -123, null], "900 K": [-546, -350, -166, null]}}, "conductivity_over_relaxation_time_1e18_per_ohm_m_s": {"300 K": [0.057, 0.56, 5.4, null], "600 K": [0.055, 0.55, 5.3, null], "900 K": [0.054, 0.53, 5.2, null]}, "conductivity_over_relaxation_time_by_axis_1e18_per_ohm_m_s": {"best conducting": {"300 K": [0.06, 0.59, 5.7, null], "600 K": [0.058, 0.58, 5.6, null], "900 K": [0.056, 0.56, 5.5, null]}, "second": {"300 K": [0.056, 0.56, 5.3, null], "600 K": [0.054, 0.54, 5.2, null], "900 K": [0.053, 0.53, 5.1, null]}, "third": {"300 K": [0.054, 0.54, 5.2, null], "600 K": [0.053, 0.53, 5.1, null], "900 K": [0.052, 0.52, 5.0, null]}}, "fermi_level_above_the_conduction_band_bottom_eV": {"300 K": [-0.06, 0.01, 0.15, null], "600 K": [-0.17, -0.04, 0.14, null], "900 K": [-0.3, -0.11, 0.11, null]}, "conductivity_mass_in_electron_masses": {"300 K": [0.5, 0.5, 0.52, null], "600 K": [0.51, 0.51, 0.53, null], "900 K": [0.53, 0.53, 0.54, null]}, "seebeck_mass_in_electron_masses": {"300 K": [0.49, 0.49, 0.5, null], "600 K": [0.49, 0.5, 0.5, null], "900 K": [0.5, 0.5, 0.5, null]}, "highest_power_factor_over_relaxation_time_1e10_W_per_m_K2_s": {"300 K": 2.9, "600 K": 8.1, "900 K": 14}, "doping_at_that_power_factor_per_cm3": {"300 K": 3e+19, "600 K": 8e+19, "900 K": 2e+20}, "seebeck_coefficient_at_that_power_factor_microvolt_per_K": {"300 K": -129, "600 K": -135, "900 K": -136}, "gap_of_these_bands_eV": 5.9}, "ground_state": {"method": "r²SCAN", "program": "dft", "energy_above_hull_meV_per_atom": 76, "magnetic_order": "none"}, "notes_on_the_results": {"notes": ["The bands are r²SCAN's, corrected by a fit to HSE06's own levels at 38 k-points. Near the edges the fit misses a point that is left out of it by about 3 meV, on average.", "The bands have a gap of 5.90 eV, against a gap of 4.66 eV in r²SCAN with spin–orbit coupling.", "Within 0.3 eV of their bottom, the conduction bands have minima at Γ (one valley).", "A null Seebeck coefficient at one doping is where the Fermi level would lie over 0.5 eV beyond the gap, which wasn't calculated."], "on_the_method": {"known_error": "In our only tests with gaps over 1 eV in r²SCAN, on three oxides and TiCoSb, whose gaps reach 2.2 eV, it fell short of all 14 measured coefficients, typically by a third."}}, "run_times": {"this_property": ["r²SCAN+SOC single point with band energies, 6 runs (18 atoms, 45 k-points): from 12 s (bands at 8 k-points) to 45 s (bands at 91 k-points) on 16 vCPUs (AMD EPYC), summing to 2.5 min.", "Gaussian-process model of a hybrid's correction to the bands, 3 runs: 2 s each on 4 vCPUs (Intel Xeon), summing to 6 s.", "HSE06+SOC single point with band energies, 2 runs (18 atoms, 18 k-points, light settings): 2.2 min (bands at 12 k-points) and 4.2 min (bands at 18 k-points) on 16 vCPUs (AMD EPYC).", "BoltzTraP2, band interpolation and Boltzmann transport (18 atoms, 14 bands, 165 irreducible k-points): 9 s on 4 vCPUs (Intel Xeon).", "BoltzTraP2, band interpolation and search for valleys (18 atoms, 14 bands, 165 irreducible k-points): 4 s on 4 vCPUs (Intel Xeon).", "Together these used 2.4 vCPU-hours."]}}